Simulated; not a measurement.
{"material": "Mg₂Er on 3C-SiC(001)", "family": "contacts to silicon carbide", "design": {"semiconductor": "3C-SiC", "face": "(001)", "contact": "Mg2Er"}, "name": "Mg₂Er on 3C-SiC(001)", "semiconductor": "3C-SiC", "semiconductor_face": "(001)", "contact": "Mg2Er", "contact_structure": "relaxed from COD 1524755", "contact_space_group": "P6_3/mmc", "spin": "none, so any magnetic order is left out", "terminating_element": null, "segregated_element": null, "method": "Periodic cells of alternating semiconductor and contact, each with two interfaces and its own orientation of the contact, which takes the strain. The learned potential PET-MAD chose each cell's endings and arrangement. Our DFT code then relaxed all but the semiconductor's middle in r²SCAN (PAW, 480 eV). A barrier joins r²SCAN's Fermi level to the bulk's HSE06 band edges through the electrostatic potential in that middle, with spin–orbit coupling in the valence edge. It and the interface energy are means of the cell's two interfaces. The interface energy is against the bulk semiconductor and the strained contact, whose strain energy is the learned potential's, at the chemical potentials given, which are in the middle of any range that is left free, and against the pure element for any added atoms. That with no reservoir has each cell at the potentials that favour it least, of those that the two crystals allow. A relaxation has settled once its forces are under 0.12 eV/Å and the next step promises under 0.03 eV, or once they are under 0.35 eV/Å and two steps have gained under 0.03 eV.", "check_against_measurements": {"summary": "This method failed its comparison with measurements on such contacts. Against 8 published barriers of cleanly laid or reacted contacts on bare 6H-SiC, it was 0.39 eV off (root mean square), and 0.18 eV too high on average. Seven more, on oxygen-covered 3C-SiC, were 0.71 eV too low. Over all 15, the difference between two contacts was 0.51 eV off, which is worse than the 0.41 eV of predicting none, and had the right sign in only 12 of 23 pairs that differ by 0.2 eV or more. Most compounds, and interface energies, are unchecked. The calculated gaps are 0.11 to 0.14 eV under the measured ones in Hara's thesis (Kyoto University). So these values are this method's, and aren't known to be a real contact's.", "properties": {}}, "known_limit": "Where our DFT code holds a lanthanide's 4f shell in the core, it uses pslibrary's PAW files with an added f projector. That projector was set by agreement with VASP, so a repeat in VASP isn't wholly independent.", "notes": ["with one cell, the barrier is that of the arrangement found, and another search could give a different one", "the 4f electrons of Er are held in the core, as for a trivalent atom", "every interface is clean and at 0 K; the search lets the outer 3 to 4 Å of each crystal mix, which for a reactive metal can take up most or all of the contact, as that may be only 11 Å thick", "the search is short and can miss the lowest arrangement, and the barriers have no image lowering or band bending", "the k-mesh is shifted to leave out the zone's centre, so states at a band's very edge aren't sampled; a negative barrier means that the Fermi level lies in the band, and its size is rough", "VASP supplied the band edges' small steps from the k-mesh to the true extrema, and the spin–orbit shift", "the learned potential was given Y in place of Er"], "electron_barrier_eV": 0.17, "hole_barrier_eV": 2.05, "hse06_band_gap_eV": 2.22, "interface_energy_J_per_m2": 1.16, "interface_energy_with_no_reservoir_J_per_m2": 1.55, "values_are": "means over the cells", "cells_without_a_result": 0, "barrier_standard_error_eV": 0.27, "barrier_standard_error_is": "from the 0.27 eV by which such a contact's cells usually scatter", "chemical_potentials_against_the_elements_eV": {"Si": -0.36, "C": -0.36, "Mg": -0.06, "Er": -0.13}, "cells": [{"contact_face": "(10-10)", "contact_strains_percent": [2.6, -5.3], "area_angstrom2": 56.9, "formula": "C54Er11Mg17Si61", "electron_barrier_eV": 0.17, "hole_barrier_eV": 2.05, "interface_energy_J_per_m2": 1.16, "k_mesh": [4, 4, 1], "largest_force_eV_per_angstrom": 0.051, "relaxation_settled": true, "thickest_mixed_layer_angstrom": 0.3, "contact_atoms": 28, "contact_atoms_over_3.6_angstrom_from_the_semiconductors": 16, "structure_from_the_learned_potential": {"lattice_angstrom": [[6.157, 0.0, 0.0], [0.0, 9.236, 0.0], [1.538, 1.508, 34.155]], "species": ["Mg", "Mg", "Er", "Er", "Mg", "Si", "Er", "Er", "Si", "Si", "Si", "Si", "Si", "Si", "C", "C", "C", "C", "C", "C", "Si", "Si", "Si", "Si", "Si", "Si", "C", "C", "C", "C", "C", "C", "Si", "Si", "Si", "Si", "Si", "Si", "C", "C", "C", "C", "C", "C", "Si", "Si", "Si", "Si", "Si", "Si", "C", "C", "C", "C", "C", "C", "Si", "Si", "Si", "Si", "Si", "Si", "C", "C", "C", "C", "C", "C", "Si", "Si", "Si", "Si", "Si", "Si", "C", "C", "C", "C", "C", "C", "Si", "Si", "Si", "Si", "Si", "Si", "C", "C", "C", "C", "C", "C", "Si", "Si", "Si", "Si", "Si", "Si", "C", "C", "C", "C", "C", "C", "Si", "Si", "Si", "Si", "Si", "Si", "C", "C", "C", "C", "C", "C", "Si", "Si", "Si", "Si", "Si", "Si", "Mg", "Er", "Er", "Er", "Mg", "Mg", "Mg", "Mg", "Mg", "Mg", "Mg", "Er", "Er", "Mg", "Mg", "Er", "Er", "Mg", "Mg", "Mg", "Mg"], "cartesian_positions_angstrom": [[4.679, 4.635, -14.464], [1.483, 4.626, -14.465], [0.002, 1.788, -13.117], [6.156, 7.483, -13.109], [3.085, 0.01, -12.514], [6.165, 4.636, -12.222], [3.075, 6.168, -11.773], [3.072, 3.081, -11.767], [1.224, 1.469, -10.374], [1.228, 7.774, -10.37], [4.928, 1.469, -10.374], [4.927, 7.774, -10.37], [1.253, 4.625, -10.206], [4.903, 4.624, -10.211], [1.54, 3.03, -9.277], [4.614, 3.031, -9.277], [1.54, 6.216, -9.273], [4.614, 6.214, -9.275], [1.51, 0.006, -9.237], [4.647, 0.005, -9.238], [3.079, 0.005, -8.204], [3.078, 3.058, -8.189], [3.078, 6.186, -8.188], [-0.001, 3.054, -8.156], [6.156, 6.19, -8.153], [-0.0, 0.005, -8.115], [3.078, 4.621, -7.127], [-0.001, 4.621, -7.103], [3.078, 1.537, -7.096], [3.078, 7.706, -7.096], [-0.001, 7.699, -7.055], [-0.0, 1.546, -7.055], [4.612, 4.62, -6.0], [1.544, 4.62, -6.0], [4.61, 7.698, -5.981], [4.61, 1.542, -5.981], [1.546, 1.542, -5.981], [1.546, 7.698, -5.981], [1.542, 3.085, -4.907], [1.542, 6.154, -4.907], [1.542, 0.002, -4.901], [4.614, 3.084, -4.907], [4.614, 6.155, -4.907], [4.614, 0.002, -4.9], [3.079, 0.0, -3.81], [3.079, 3.079, -3.81], [3.079, 6.157, -3.81], [6.157, 0.0, -3.81], [6.157, 3.079, -3.81], [6.157, 6.157, -3.81], [3.079, 1.539, -2.721], [3.079, 4.618, -2.721], [3.079, 7.696, -2.721], [6.157, 1.539, -2.721], [6.157, 4.618, -2.721], [6.157, 7.696, -2.721], [4.618, 7.696, -1.633], [4.618, 1.539, -1.633], [4.618, 4.618, -1.633], [1.539, 7.696, -1.633], [1.539, 1.539, -1.633], [1.539, 4.618, -1.633], [4.618, 0.0, -0.544], [4.618, 3.079, -0.544], [4.618, 6.157, -0.544], [1.539, 0.0, -0.544], [1.539, 3.079, -0.544], [1.539, 6.157, -0.544], [0.0, 6.157, 0.544], [0.0, 0.0, 0.544], [0.0, 3.079, 0.544], [3.079, 6.157, 0.544], [3.079, 0.0, 0.544], [3.079, 3.079, 0.544], [0.0, 7.696, 1.633], [0.0, 1.539, 1.633], [0.0, 4.618, 1.633], [3.079, 7.696, 1.633], [3.079, 1.539, 1.633], [3.079, 4.618, 1.633], [1.539, 4.618, 2.721], [1.539, 7.696, 2.721], [1.539, 1.539, 2.721], [4.618, 4.618, 2.721], [4.618, 7.696, 2.721], [4.618, 1.539, 2.721], [1.539, 6.157, 3.81], [1.539, 0.0, 3.81], [1.539, 3.079, 3.81], [4.618, 6.157, 3.81], [4.618, 0.0, 3.81], [4.618, 3.079, 3.81], [3.068, 3.072, 4.9], [3.068, 6.155, 4.884], [3.068, 0.003, 4.9], [6.168, 3.072, 4.9], [6.169, 6.155, 4.883], [6.168, 0.003, 4.9], [0.02, 4.617, 5.975], [0.02, 7.692, 5.976], [3.058, 4.617, 5.976], [3.058, 7.693, 5.976], [3.058, 1.538, 6.028], [0.021, 1.537, 6.028], [4.618, 7.675, 7.006], [4.618, 4.632, 7.004], [4.619, 1.536, 7.077], [1.539, 4.634, 7.093], [1.54, 7.672, 7.094], [1.54, 1.535, 7.164], [4.619, 6.153, 8.086], [4.618, 3.112, 8.097], [4.619, 9.197, 8.098], [1.54, 6.153, 8.213], [1.539, 3.11, 8.279], [1.539, 9.196, 8.282], [6.073, 3.457, 9.252], [3.163, 8.848, 9.252], [3.163, 3.458, 9.251], [6.073, 8.849, 9.254], [3.146, 6.148, 9.269], [6.092, 6.15, 9.269], [4.619, 1.53, 10.487], [1.54, 1.539, 10.636], [4.614, 7.886, 11.703], [4.613, 4.397, 11.711], [1.535, 6.142, 11.694], [5.993, 1.519, 13.271], [3.242, 1.517, 13.272], [1.54, 3.813, 13.658], [1.54, 8.46, 13.661], [6.098, 6.138, 14.476], [3.133, 6.139, 14.478], [4.614, 3.273, 15.676], [4.617, 9.005, 15.679], [1.54, 1.522, 15.697], [4.618, 6.141, 17.145], [1.537, 4.405, 17.207], [1.54, 7.876, 17.208], [3.005, 1.525, 18.336], [0.074, 1.519, 18.337], [4.623, 3.764, 19.153], [4.615, 8.514, 19.156]]}, "structure_relaxed_in_r2scan": {"lattice_angstrom": [[6.157, 0.0, 0.0], [0.0, 9.236, 0.0], [1.539, 1.519, 34.016]], "species": ["Mg", "Mg", "Er", "Er", "Mg", "Si", "Er", "Er", "Si", "Si", "Si", "Si", "Si", "Si", "C", "C", "C", "C", "C", "C", "Si", "Si", "Si", "Si", "Si", "Si", "C", "C", "C", "C", "C", "C", "Si", "Si", "Si", "Si", "Si", "Si", "C", "C", "C", "C", "C", "C", "Si", "Si", "Si", "Si", "Si", "Si", "C", "C", "C", "C", "C", "C", "Si", "Si", "Si", "Si", "Si", "Si", "C", "C", "C", "C", "C", "C", "Si", "Si", "Si", "Si", "Si", "Si", "C", "C", "C", "C", "C", "C", "Si", "Si", "Si", "Si", "Si", "Si", "C", "C", "C", "C", "C", "C", "Si", "Si", "Si", "Si", "Si", "Si", "C", "C", "C", "C", "C", "C", "Si", "Si", "Si", "Si", "Si", "Si", "C", "C", "C", "C", "C", "C", "Si", "Si", "Si", "Si", "Si", "Si", "Mg", "Er", "Er", "Er", "Mg", "Mg", "Mg", "Mg", "Mg", "Mg", "Mg", "Er", "Er", "Mg", "Mg", "Er", "Er", "Mg", "Mg", "Mg", "Mg"], "cartesian_positions_angstrom": [[4.683, 4.622, -14.48], [1.475, 4.622, -14.479], [0.001, 1.789, -13.12], [6.158, 7.453, -13.119], [3.08, 0.002, -12.713], [6.157, 4.621, -12.23], [3.079, 6.148, -11.938], [3.079, 3.091, -11.938], [1.256, 1.498, -10.413], [1.255, 7.74, -10.413], [4.902, 1.498, -10.413], [4.902, 7.74, -10.413], [1.328, 4.62, -10.239], [4.829, 4.619, -10.238], [1.526, 3.04, -9.253], [4.631, 3.04, -9.253], [1.526, 6.198, -9.252], [4.631, 6.198, -9.253], [1.513, 0.001, -9.284], [4.644, 0.001, -9.284], [3.079, 0.002, -8.234], [3.079, 3.059, -8.183], [3.078, 6.178, -8.182], [-0.0, 3.054, -8.136], [6.157, 6.184, -8.136], [0.0, 0.001, -8.153], [3.078, 4.618, -7.105], [0.0, 4.619, -7.079], [3.079, 1.525, -7.099], [3.079, 7.712, -7.1], [-0.0, 7.708, -7.058], [-0.0, 1.53, -7.057], [4.612, 4.619, -5.994], [1.545, 4.619, -5.994], [4.61, 7.703, -5.988], [4.61, 1.534, -5.988], [1.547, 1.534, -5.988], [1.547, 7.703, -5.988], [1.543, 3.079, -4.904], [1.543, 6.158, -4.904], [1.544, 0.0, -4.896], [4.614, 3.079, -4.904], [4.614, 6.158, -4.904], [4.613, 0.0, -4.896], [3.079, 0.0, -3.81], [3.079, 3.079, -3.81], [3.079, 6.157, -3.81], [6.157, 0.0, -3.81], [6.157, 3.079, -3.81], [6.157, 6.157, -3.81], [3.079, 1.539, -2.721], [3.079, 4.618, -2.721], [3.079, 7.696, -2.721], [6.157, 1.539, -2.721], [6.157, 4.618, -2.721], [6.157, 7.696, -2.721], [4.618, 7.696, -1.633], [4.618, 1.539, -1.633], [4.618, 4.618, -1.633], [1.539, 7.696, -1.633], [1.539, 1.539, -1.633], [1.539, 4.618, -1.633], [4.618, 0.0, -0.544], [4.618, 3.079, -0.544], [4.618, 6.157, -0.544], [1.539, 0.0, -0.544], [1.539, 3.079, -0.544], [1.539, 6.157, -0.544], [0.0, 6.157, 0.544], [0.0, 0.0, 0.544], [0.0, 3.079, 0.544], [3.079, 6.157, 0.544], [3.079, 0.0, 0.544], [3.079, 3.079, 0.544], [0.0, 7.696, 1.633], [0.0, 1.539, 1.633], [0.0, 4.618, 1.633], [3.079, 7.696, 1.633], [3.079, 1.539, 1.633], [3.079, 4.618, 1.633], [1.539, 4.618, 2.721], [1.539, 7.696, 2.721], [1.539, 1.539, 2.721], [4.618, 4.618, 2.721], [4.618, 7.696, 2.721], [4.618, 1.539, 2.721], [1.539, 6.157, 3.81], [1.539, 0.0, 3.81], [1.539, 3.079, 3.81], [4.618, 6.157, 3.81], [4.618, 0.0, 3.81], [4.618, 3.079, 3.81], [3.065, 3.075, 4.909], [3.064, 6.157, 4.893], [3.065, 0.003, 4.909], [6.17, 3.075, 4.909], [6.172, 6.157, 4.893], [6.17, 0.003, 4.909], [0.025, 4.623, 5.983], [0.025, 7.691, 5.983], [3.054, 4.623, 5.983], [3.054, 7.691, 5.983], [3.055, 1.539, 6.024], [0.023, 1.539, 6.023], [4.618, 7.68, 7.013], [4.618, 4.634, 7.012], [4.618, 1.539, 7.073], [1.539, 4.639, 7.128], [1.539, 7.674, 7.128], [1.539, 1.539, 7.176], [4.618, 6.156, 8.085], [4.618, 3.108, 8.078], [4.618, 9.205, 8.079], [1.539, 6.156, 8.258], [1.539, 3.116, 8.299], [1.539, 9.196, 8.3], [6.05, 3.443, 9.266], [3.185, 8.868, 9.267], [3.185, 3.443, 9.266], [6.051, 8.868, 9.267], [3.176, 6.156, 9.317], [6.06, 6.156, 9.317], [4.618, 1.536, 10.552], [1.539, 1.541, 10.598], [4.618, 7.837, 11.596], [4.618, 4.467, 11.597], [1.54, 6.143, 11.705], [5.998, 1.525, 13.262], [3.237, 1.525, 13.262], [1.539, 3.814, 13.615], [1.539, 8.472, 13.618], [6.075, 6.144, 14.351], [3.16, 6.144, 14.351], [4.617, 3.265, 15.593], [4.618, 9.022, 15.595], [1.539, 1.525, 15.661], [4.618, 6.142, 17.007], [1.539, 4.427, 17.076], [1.539, 7.858, 17.078], [3.016, 1.524, 18.252], [0.063, 1.524, 18.252], [4.618, 3.818, 18.939], [4.618, 8.465, 18.94]]}}], "notes_on_the_results": {"notes": ["the search could add or remove atoms at the chemical potentials given, as if from a reservoir, and the interface energy includes what that gained; had the two crystals been their only source, with pure elements left over, the same cells would give 1.55 J/m², or less if those elements reacted in turn"]}, "run_times": ["structure search with the learned potential PET-MAD (143 atoms): 1,086 s on 16 vCPUs (AMD EPYC).", "r²SCAN relaxation in our DFT code (143 atoms): 256 s on 16 vCPUs (Intel Xeon).", "r²SCAN single point in our DFT code (143 atoms): 448 s on 16 vCPUs (Intel Xeon)."]}